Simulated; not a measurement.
{"material": "amorphous SiO₂/largely crystalline HfO₂ with an oxide layer of 75% Zr and 25% Nd", "family": "dipole layers between amorphous silica and largely crystalline hafnia", "design": {"dopant": "Zr", "codopant": "Nd", "share": 25}, "added_cations_1e14_per_cm2": {"Nd": 1.81, "Zr": 5.44}, "method": "Learned potentials made this structure. NEP89 quenched the two films, and PET-MAD relaxed them, and then, with every mass set to 25 u, melted the middle of the stack at 5000 K, held it at 3200 K for 4.5 ps, cooled it to 1400 K in 9 ps and then to 100 K, and relaxed it. r²SCAN in our DFT code at 500 eV (PAW, Γ point, dipole correction) then relaxed it for up to 12 steps, towards 0.12 eV/Å. Atoms tagged 0 stayed where the potentials put them, and those tagged 2 moved as one body. The undoped stacks' and crystalline oxides' values were calculated beforehand in our DFT code, with the same PAW files. A threshold shift is the vacuum step of a blank, which is the same stack with a layer of HfO₂, less this stack's. The learned potential is poor for open 4f shells, so it melted La in place of Nd, and only the DFT relaxation tells the two apart. There Nd is trivalent, with its 4f electrons held in the core, so their levels are left out of the gap.", "check_against_measurements": "This method missed its check: for six elements, differences between mean shifts were 0.32 V off, where 0.25 was allowed and predicting no change gives 0.44. That supports a large change's direction, and not its size. The other quantities are unchecked. No measured shift was compared for Nd. No measured shift was compared for Zr.", "limits": "There is no silicon channel, gate metal or fixed charge, and the layer was put at the interface by hand. The potentials have no explicit long-range electrostatics. PET-MAD's energies favour large dipoles more than r²SCAN's do, so it probably exaggerates differences between layers. The slab's free faces can set its gap. The melt's height is fixed by an assumed volume for each oxide, which the added thickness mostly repeats.", "note": "This is one small glass. Its step scatters from glass to glass by 0.6 to 1.2 V, depending on the layer, so only the mean of many is a prediction. A state's shares are as our DFT code divides it among the atoms, and another division would give other shares.", "caution": "Some of these results are doubtful; see the notes after them.", "zero_of_the_shifts": "The blank only adds HfO₂ to HfO₂, which should shift nothing, yet its vacuum step lies 0.26 ± 0.05 V from that of the stack with no layer, for an unknown cause. So the zero of these shifts is unsure by about that much, and those from the blank were mostly more negative than the measured ones. This layer's mean shift is negative from the blank and positive from the stack with no layer, so the calculation doesn't show which way it moves a threshold.", "threshold_shift_of_all_cells_V": {"mean": -0.208, "standard_error": 0.073, "cells": 128, "mean_from_the_stack_with_no_layer": 0.056}, "r2SCAN": {"vacuum_step_hafnia_less_silica_eV": -1.571, "slab_gap_eV": 4.11, "highest_filled_state_shares": {"O": 0.94, "Si": 0.02, "Hf": 0.02, "Zr": 0.01, "Nd": 0.02}, "lowest_empty_state_shares": {"O": 0.39, "Si": 0.0, "Hf": 0.27, "Zr": 0.34, "Nd": 0.0}, "threshold_shift_V": 1.023, "largest_force_left_eV_per_angstrom": 0.099, "dopants": {"Nd": {"effective_coordination_number": 5.21, "oxygen_bond_angstrom": 2.411, "share_of_its_oxygens_on_Si": 0.33, "share_of_its_oxygens_on_Hf": 0.58}, "Zr": {"effective_coordination_number": 5.14, "oxygen_bond_angstrom": 2.062, "share_of_its_oxygens_on_Si": 0.28, "share_of_its_oxygens_on_Hf": 0.68}}, "Si_O_Si_bridges": 43, "oxygens_on_one_Si": 10, "O_O_bonds": 0}, "structure_from_the_learned_potentials": {"cell_angstrom": [10.5, 10.5, 29.0], "elements": "O O Si Si O O O O O Si O O O Si Si Si O O Si O Si O O Si O Si O Si O O O O O O O Si Si O Si O Si Si Si O O O Si Si O Si O O O O Si O O Si O O O O O O Si O O O O O Si O Hf O O O O Hf Hf Hf O O O O O Hf O Hf O Hf O O O O Hf Hf O O Hf O O O Hf Hf Hf O O O O Hf O O Hf O O Hf Hf O O O O O O O O Hf O Hf O O O O Hf O O O Hf Hf O Hf O O Hf O Zr Zr O O O Zr O O O Zr Nd Zr O Nd O O O O O Zr O O O", "tags": "01011100010100111110101100111011011000000010000101000001101110110101001122121222111121212111222212121112122211222112112212211112111212212221121211111111111111111111111", "positions_angstrom": [[4.548, 9.423, 6.121], [9.854, 3.439, 9.22], [1.286, 8.733, 8.73], [0.685, 2.567, 9.583], [8.936, 1.768, 18.295], [3.328, 0.849, 10.391], [8.358, 1.677, 8.291], [8.595, 7.397, 7.585], [8.01, 4.345, 7.396], [4.487, 6.488, 10.126], [7.079, 8.586, 5.632], [0.742, 1.526, 10.859], [4.397, 6.359, 8.508], [4.321, 5.8, 7.012], [5.626, 8.396, 11.986], [10.484, 1.596, 15.833], [9.118, 8.856, 9.86], [7.833, 5.274, 12.248], [9.108, 6.043, 11.512], [0.946, 1.65, 8.273], [9.362, 7.459, 9.019], [2.76, 8.645, 8.043], [5.884, 1.293, 9.519], [3.907, 4.247, 13.688], [8.089, 6.135, 5.405], [7.242, 4.876, 6.052], [6.931, 8.616, 11.067], [4.346, 1.837, 9.612], [10.342, 3.185, 16.2], [6.336, 0.711, 5.149], [4.48, 7.964, 10.852], [3.238, 5.665, 10.771], [6.229, 2.314, 7.189], [5.882, 7.036, 12.922], [2.838, 3.703, 12.51], [0.662, 1.818, 6.662], [0.393, 9.435, 6.055], [3.767, 2.085, 8.123], [6.037, 2.273, 5.591], [2.039, 2.406, 6.087], [8.977, 3.139, 7.86], [6.831, 1.205, 8.189], [1.909, 0.316, 11.007], [0.237, 0.528, 5.756], [6.647, 10.227, 7.568], [4.456, 2.57, 5.45], [3.451, 2.866, 6.706], [8.5, 8.871, 11.389], [1.895, 8.942, 5.614], [3.045, 4.07, 10.917], [9.952, 2.892, 6.578], [6.951, 3.549, 5.08], [3.434, 4.455, 6.988], [9.718, 8.455, 5.462], [8.378, 7.651, 5.997], [4.353, 3.255, 10.399], [1.818, 3.647, 9.964], [3.227, 8.516, 6.469], [8.621, 10.15, 12.35], [10.394, 5.167, 11.794], [2.07, 10.461, 12.559], [3.613, 6.975, 6.141], [5.36, 4.478, 12.973], [5.836, 5.738, 10.646], [6.135, 9.835, 6.071], [8.807, 6.234, 9.915], [0.512, 7.299, 8.907], [9.168, 7.563, 12.132], [0.296, 9.447, 7.668], [5.799, 5.492, 6.445], [6.246, 5.595, 12.216], [1.442, 9.541, 10.118], [1.502, 0.085, 22.391], [5.336, 8.839, 21.912], [9.236, 7.091, 19.79], [0.133, 0.089, 23.864], [1.251, 7.072, 20.17], [9.339, 1.834, 23.491], [1.501, 7.085, 22.39], [9.339, 8.833, 23.494], [6.387, 1.571, 18.222], [9.172, 0.064, 20.192], [3.977, 2.295, 17.884], [6.833, 3.487, 16.584], [5.382, 7.088, 23.87], [7.81, 7.037, 18.414], [8.193, 0.084, 23.919], [5.113, 5.401, 19.784], [2.614, 1.835, 22.107], [10.266, 5.226, 19.859], [3.661, 5.336, 18.257], [9.203, 3.536, 20.058], [0.134, 7.088, 23.864], [8.193, 3.585, 23.918], [4.086, 8.833, 23.495], [6.75, 7.085, 22.396], [6.526, 5.48, 18.345], [0.086, 5.341, 21.906], [2.492, 0.034, 17.956], [7.862, 1.835, 22.108], [3.344, 0.149, 16.083], [1.063, 5.12, 18.269], [7.684, 3.488, 18.433], [1.501, 3.585, 22.39], [5.098, 8.802, 19.672], [8.193, 7.084, 23.92], [5.382, 0.087, 23.868], [7.862, 5.336, 22.107], [3.948, 3.566, 20.142], [5.06, 1.815, 19.766], [7.864, 8.834, 22.108], [5.382, 3.587, 23.87], [4.085, 5.334, 23.496], [9.146, 9.196, 18.062], [8.986, 5.082, 18.109], [4.086, 1.834, 23.497], [7.788, 0.101, 18.75], [6.496, 7.155, 20.219], [0.087, 8.839, 21.907], [5.336, 5.34, 21.912], [3.104, 8.506, 14.47], [0.133, 3.586, 23.862], [2.941, 3.586, 23.918], [3.93, 0.124, 19.512], [1.606, 6.72, 16.499], [10.402, 1.795, 19.812], [6.466, 3.521, 20.106], [6.751, 0.084, 22.396], [0.86, 1.593, 14.434], [9.086, 7.055, 16.601], [1.19, 0.058, 20.246], [2.941, 0.084, 23.918], [2.512, 7.091, 18.484], [0.086, 1.84, 21.905], [2.615, 8.835, 22.104], [1.222, 3.605, 20.297], [9.338, 5.335, 23.492], [6.75, 3.585, 22.396], [5.335, 1.84, 21.912], [7.78, 0.568, 13.951], [3.96, 7.124, 20.014], [2.94, 7.085, 23.917], [10.472, 8.914, 19.792], [2.614, 5.335, 22.106], [5.334, 2.33, 16.247], [1.93, 10.238, 14.55], [9.08, 0.751, 15.566], [3.836, 8.59, 17.945], [5.474, 9.58, 13.061], [1.81, 6.937, 14.562], [0.748, 0.274, 16.529], [3.248, 5.63, 14.195], [8.388, 2.323, 13.46], [10.379, 5.366, 16.531], [5.236, 9.077, 15.321], [9.479, 9.036, 16.002], [6.092, 0.826, 15.16], [10.301, 3.444, 13.208], [0.51, 8.733, 14.679], [1.452, 1.848, 18.421], [1.333, 8.857, 18.266], [7.782, 9.154, 15.068], [6.604, 8.817, 18.202], [2.564, 3.606, 18.696], [0.25, 5.508, 14.587], [4.122, 3.212, 14.899], [6.409, 0.052, 20.274]]}, "structure_after_r2SCAN": {"cell_angstrom": [10.5, 10.5, 29.0], "elements": "O O Si Si O O O O O Si O O O Si Si Si O O Si O Si O O Si O Si O Si O O O O O O O Si Si O Si O Si Si Si O O O Si Si O Si O O O O Si O O Si O O O O O O Si O O O O O Si O Hf O O O O Hf Hf Hf O O O O O Hf O Hf O Hf O O O O Hf Hf O O Hf O O O Hf Hf Hf O O O O Hf O O Hf O O Hf Hf O O O O O O O O Hf O Hf O O O O Hf O O O Hf Hf O Hf O O Hf O Zr Zr O O O Zr O O O Zr Nd Zr O Nd O O O O O Zr O O O", "tags": "01011100010100111110101100111011011000000010000101000001101110110101001122121222111121212111222212121112122211222112112212211112111212212221121211111111111111111111111", "positions_angstrom": [[4.548, 9.423, 6.121], [9.838, 3.438, 9.21], [1.286, 8.733, 8.73], [0.677, 2.592, 9.56], [8.7, 1.418, 17.939], [3.328, 0.889, 10.38], [8.358, 1.677, 8.291], [8.595, 7.397, 7.585], [8.01, 4.345, 7.396], [4.46, 6.455, 10.114], [7.079, 8.586, 5.632], [0.731, 1.564, 10.852], [4.397, 6.359, 8.508], [4.321, 5.8, 7.012], [5.651, 8.257, 11.939], [10.075, 1.223, 15.539], [9.14, 8.742, 9.89], [7.752, 5.142, 12.219], [9.077, 5.774, 11.41], [0.946, 1.65, 8.273], [9.369, 7.379, 9.007], [2.76, 8.645, 8.043], [5.888, 1.295, 9.522], [3.798, 4.085, 13.589], [8.089, 6.135, 5.405], [7.242, 4.876, 6.052], [7.013, 8.279, 11.089], [4.358, 1.859, 9.599], [9.916, 2.841, 15.812], [6.336, 0.711, 5.149], [4.488, 7.936, 10.814], [3.185, 5.667, 10.748], [6.229, 2.314, 7.189], [5.758, 6.922, 12.939], [2.784, 3.609, 12.374], [0.662, 1.818, 6.662], [0.393, 9.435, 6.055], [3.767, 2.085, 8.123], [6.037, 2.273, 5.591], [2.039, 2.406, 6.087], [8.977, 3.139, 7.86], [6.831, 1.205, 8.189], [1.908, 0.35, 10.961], [0.237, 0.528, 5.756], [6.647, 10.227, 7.568], [4.456, 2.57, 5.45], [3.451, 2.866, 6.706], [8.571, 8.594, 11.413], [1.895, 8.942, 5.614], [3.015, 4.06, 10.828], [9.952, 2.892, 6.578], [6.951, 3.549, 5.08], [3.434, 4.455, 6.988], [9.718, 8.455, 5.462], [8.378, 7.651, 5.997], [4.366, 3.302, 10.331], [1.842, 3.656, 9.817], [3.227, 8.516, 6.469], [8.646, 9.832, 12.413], [10.234, 4.716, 11.615], [2.095, 10.427, 12.484], [3.613, 6.975, 6.141], [5.295, 4.354, 12.979], [5.776, 5.668, 10.656], [6.135, 9.835, 6.071], [8.796, 6.108, 9.834], [0.512, 7.299, 8.907], [9.302, 7.269, 12.073], [0.296, 9.447, 7.668], [5.799, 5.492, 6.445], [6.162, 5.482, 12.225], [1.428, 9.568, 10.096], [1.246, -0.278, 22.02], [5.081, 8.476, 21.541], [8.984, 6.745, 19.434], [-0.122, -0.274, 23.493], [0.996, 6.69, 19.794], [9.083, 1.472, 23.121], [1.246, 6.722, 22.019], [9.083, 8.47, 23.123], [6.156, 1.26, 17.92], [8.926, -0.301, 19.806], [3.729, 1.947, 17.614], [6.637, 3.148, 16.251], [5.126, 6.725, 23.499], [7.571, 6.675, 18.035], [7.938, -0.278, 23.549], [4.863, 5.054, 19.422], [2.358, 1.472, 21.737], [10.023, 4.884, 19.493], [3.415, 4.983, 17.911], [8.954, 3.182, 19.715], [-0.121, 6.725, 23.494], [7.938, 3.223, 23.548], [3.831, 8.471, 23.124], [6.495, 6.722, 22.026], [6.257, 5.141, 17.976], [-0.169, 4.978, 21.536], [2.169, -0.24, 17.718], [7.606, 1.472, 21.737], [3.06, -0.156, 15.879], [0.803, 4.728, 17.896], [7.449, 3.146, 18.09], [1.246, 3.222, 22.02], [4.869, 8.434, 19.286], [7.938, 6.721, 23.55], [5.127, -0.276, 23.498], [7.607, 4.973, 21.736], [3.696, 3.228, 19.827], [4.808, 1.469, 19.428], [7.609, 8.472, 21.737], [5.127, 3.224, 23.5], [3.83, 4.972, 23.126], [8.894, 8.794, 17.713], [8.722, 4.759, 17.796], [3.831, 1.471, 23.126], [7.549, -0.252, 18.359], [6.257, 6.813, 19.843], [-0.168, 8.476, 21.537], [5.08, 4.977, 21.542], [2.881, 8.243, 14.219], [-0.122, 3.224, 23.492], [2.686, 3.223, 23.548], [3.694, -0.262, 19.159], [1.324, 6.413, 16.193], [10.129, 1.457, 19.455], [6.212, 3.184, 19.758], [6.496, -0.279, 22.026], [0.397, 1.217, 14.111], [8.834, 6.67, 16.239], [0.952, -0.282, 19.851], [2.686, -0.278, 23.548], [2.29, 6.75, 18.106], [-0.169, 1.477, 21.535], [2.36, 8.472, 21.733], [0.968, 3.261, 19.949], [9.082, 4.972, 23.122], [6.494, 3.223, 22.026], [5.08, 1.478, 21.542], [7.334, 0.18, 13.712], [3.709, 6.783, 19.665], [2.685, 6.722, 23.547], [10.212, 8.537, 19.418], [2.358, 4.972, 21.735], [5.1, 2.009, 16.011], [1.68, 9.968, 14.358], [8.687, 0.342, 15.344], [3.673, 8.153, 17.517], [5.562, 9.53, 12.918], [1.592, 6.652, 14.266], [0.432, -0.031, 16.246], [3.16, 5.451, 14.151], [7.845, 1.962, 13.224], [10.124, 5.026, 16.181], [4.926, 8.746, 15.271], [9.167, 8.659, 15.632], [5.784, 0.396, 15.139], [9.789, 3.068, 13.074], [0.29, 8.42, 14.396], [1.176, 1.552, 18.072], [1.124, 8.517, 17.944], [7.402, 8.711, 14.878], [6.338, 8.472, 17.785], [2.32, 3.281, 18.375], [0.063, 5.153, 14.273], [3.9, 2.943, 14.709], [6.179, -0.324, 19.895]]}, "notes_on_the_results": {"known_limit": "Where our DFT code holds a lanthanide's 4f shell in the core, it uses pslibrary's PAW files with an added f projector. That projector was set by agreement with VASP, so a repeat in VASP isn't wholly independent. "}, "run_times": ["melt and quench of 2 cells with the learned potential PET-MAD, 64 runs (167 atoms): 2,151 to 5,577 s each on 4 vCPUs (AMD EPYC, Intel Xeon).", "r²SCAN relaxation in our DFT code, 128 runs (167 atoms): 138 to 775 s each on 16 vCPUs (AMD EPYC, Intel Xeon).", "HSE06 single point in our DFT code, 4 runs (167 atoms): 468 to 963 s each on 16 vCPUs (AMD EPYC, Intel Xeon)."]}